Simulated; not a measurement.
{"formula": "LaY3Al8", "space_group": "R3m", "property": "orbital make-up of the electronic states", "method": {"name": "r²SCAN, with Löwdin's projections of the states", "program": "our DFT code", "known_error": "In our tests on 61 crystals, our DFT code and VASP agreed within 0.05 eV on a centre and 1 point on a share nine times in ten, but another choice of orbitals often changes a share by 10 to 60% of itself, and typically moves a centre by 0.1 eV, or by 0.3 for an early metal's d and 0.7 for a metal's p."}, "notes": ["Our DFT code projects the states on free atoms' orbitals, made orthogonal by Löwdin's method, and our own script averages over energy, so counts and shares are approximate.", "A shell's centre is the mean energy of the middle 80% of its filled states, over all its element's atoms, and its marks are the means around their 10% and 90% points. Its count includes its share of the bonds, so a formally empty shell has one too.", "Energies are from the Fermi level, and states are counted down to −12 eV, or −17 for La 5d, Y 4d and Al 3p. A shell may have gaps between its marks, so its centre is a mean and needn't be a level. Weight in a distant band can pull a mark far out, and the centre too.", "Densities of states are of both spins, and are converged to about 5%, except beside narrow peaks and in dips. Those at the Fermi level are averaged over about 0.1 eV, so beside a steep edge they take in its tail.", "The rest of the states lies in shells that aren't named, such as most elements' outer s, or in no orbital, as between the atoms. Most metals' empty p shells aren't projected on, so their neighbours' counts and shares take in part of that weight.", "The d shells of La and Y are wide enough to take in part of the neighbours' states, so their weight in the filled states and at the Fermi level can be too high.", "The f shell of La is empty in the free atom, so its count is mixed in from other states, and its weight in the filled states and at the Fermi level depends much on the projection."], "structure": {"cell": {"a": 5.605, "c": 27.489}, "sites": [["La", "3a", 0, 0, 0], ["Y", "3a", 0, 0, 0.125], ["Y", "3a", 0, 0, 0.5003], ["Y", "3a", 0, 0, 0.6251], ["Al", "3a", 0, 0, 0.3121], ["Al", "3a", 0, 0, 0.813], ["Al", "9b", 0.1662, 0.8338, 0.3977], ["Al", "9b", 0.1673, 0.8327, 0.8944]], "relaxed_in": "r²SCAN", "starting_structure": "a calculated one from the Alexandria database"}, "values": {"filled_shells": {"La 5d": {"electrons_per_atom": 2.5, "centre_eV": -2.04, "lower_mark_eV": -5.3, "upper_mark_eV": -0.3}, "La 4f": {"electrons_per_atom": 0.2, "centre_eV": -1.36, "lower_mark_eV": -3.8, "upper_mark_eV": -0.2}, "Y 4d": {"electrons_per_atom": 2.2, "centre_eV": -1.84, "lower_mark_eV": -5.3, "upper_mark_eV": -0.2}, "Al 3p": {"electrons_per_atom": 2.2, "centre_eV": -3.02, "lower_mark_eV": -7.1, "upper_mark_eV": -0.6}}, "states_at_the_fermi_level_per_eV_per_atom": 0.67, "mean_states_per_eV_per_atom_in_ranges_from_the_fermi_level": {"−1.5 to 0 eV": 0.52, "−0.3 to 0 eV": 0.66, "0 to 0.3 eV": 0.39, "0 to 1.5 eV": 0.5}, "shares_at_the_fermi_level_percent": {"Al 3p": 39, "Y 4d": 38, "La 5d": 13, "La 4f": 1, "the rest": 9}, "states_at_the_fermi_level_per_eV_per_atom_of_its_element": {"La 5d": 1.07, "La 4f": 0.089, "Y 4d": 1.03, "Al 3p": 0.39}}, "ground_state": {"method": "r²SCAN", "program": "our DFT code", "energy_above_hull_meV_per_atom": 15, "magnetic_order": "none"}, "notes_on_the_results": {"notes": ["Within 1.5 eV of the Fermi level the density of states, per eV and atom and averaged over about 0.1 eV, is highest (0.74) at −0.05 eV. It stays above half of that from −1.08 to +0.13 eV. Within 1.5 eV of the Fermi level it is lowest (0.26) at +0.30 eV."]}, "run_times": {"this_property": ["Our DFT code, r²SCAN single point with density of states (12 atoms, 8×8×8 k-mesh, 14×14×14 k-mesh for the density of states): 43 s on 16 vCPUs (AMD EPYC)."]}}